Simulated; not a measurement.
{"formula": "KAuPSeS2", "space_group": "C2/m", "property": "Mössbauer parameters", "of": {"nucleus": "197Au"}, "method": {"name": "r²SCAN+rVV10", "program": "dft", "known_error": "Those of linear gold(I) were 11 to 38% too small, and those of square-planar gold(III) up to 1.9 mm/s off, most of all where the measured one is near zero."}, "notes": ["Spin–orbit coupling is left out, which can move the gradients at and beside Au. In our tests it moved some heavy elements' by next to nothing, and Bi's in Bi₂Se₃ by over half.", "The remaining notes are on the crystal's structure and ground state.", "The gap in r²SCAN+rVV10 is typically 20 to 30% too narrow, by our tests."], "structure": {"cell": {"a": 12.072, "b": 6.875, "c": 7.892, "beta": 115.69}, "sites": [["K", "4i", 0.2041, 0, 0.7219], ["Au", "4g", 0, 0.2449, 0], ["P", "4i", 0.4735, 0, 0.3445], ["Se", "4i", 0.2778, 0, 0.1893], ["S", "8j", 0.0619, 0.2513, 0.3204]], "relaxed_in": "r²SCAN+rVV10", "starting_structure": "a calculated one from the Open Quantum Materials Database"}, "values": {"sites": {"Au": {"isomer_shift_mm_per_s": null, "quadrupole_splitting_mm_per_s": -5.36, "Vzz_1e21_V_per_m2": -50.4, "asymmetry": 0.12, "Vzz_axis": "towards a neighbouring S"}}}, "ground_state": {"method": "r²SCAN+rVV10", "program": "dft", "energy_above_hull_meV_per_atom": 2, "magnetic_order": "none"}, "notes_on_the_results": {"notes": ["The parameters are for atoms at rest. Velocities are for the γ ray of 77.3 keV. The splitting has the sign of eQVzz, for the ground level's tabulated quadrupole moment Q of +547 mb (Stone, IAEA, INDC(NDS)-0833, 2021).", "At Au the isomer shift comes out as +2.19 mm/s.", "By Löwdin's projections in the DFT code, Au's d orbitals hold 9.69 electrons, and dxy + dx²−y² − (dxz + dyz)/2 − dz² is +0.24, with z along the axis of Vzz. These counts move charge from anions to cations, so they compare only between sites with like neighbours, and to about 0.03 electron. A positive imbalance makes Vzz more positive, but uneven p orbitals, which aren't counted, often outweigh it.", "The isomer shift is against a source in Pt, from the density at the nucleus by a straight line that is fitted to the measured shifts of 12 sites. It misses those by nearly a fifth of their range, so the shift isn't given as a value."]}, "run_times": {"this_property": ["r²SCAN+rVV10 single point with electric field gradients (12 atoms, 144 k-points): 17 s on 4 vCPUs (Intel Xeon).", "r²SCAN+rVV10 single point (12 atoms, 144 k-points): 7 s on 16 vCPUs (AMD EPYC).", "Together these used 3.0 vCPU-minutes."]}}